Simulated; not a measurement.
{"formula": "FrLiSO3·2H2O", "space_group": "Cm", "property": "spin–orbit splittings at the band edges", "method": {"name": "r²SCAN with spin–orbit coupling", "program": "dft", "known_error": "In our tests on 11 semiconductors with no atom heavier than tellurium, r²SCAN's split-off energies were typically 5% under the measured ones (in Carrier and Wei, arXiv:cond-mat/0403409), while its gaps are usually too narrow, and its spin splittings have had only one test against measurement (Sakano et al., arXiv:1205.3005)."}, "notes": ["The bands, and so the gap, were made self-consistent with spin–orbit coupling, with no atom moved.", "Coordinates of k are in the reciprocal axes of the conventional cell.", "The remaining notes are on the crystal's structure and ground state.", "Nearly all the compounds of Fr from which the hull is built are copies of like elements' compounds, so a missing competing phase is likelier than usual.", "The gap in r²SCAN is typically 20 to 30% too narrow, by our tests."], "values": {"r²SCAN_gap_without_the_coupling_eV": 4.71, "r²SCAN_gap_with_the_coupling_eV": 4.71, "valence_top_at": "near k = (0.99, 0.07, −0.5)", "conduction_bottom_at": "near k = (0.01, 0.01, 0)", "valence_spin_splitting_meV": 6, "valence_spin_splitting_coefficient_α_eV_Å": "under 0.05", "conduction_spin_splitting_meV": 1, "conduction_spin_splitting_coefficient_α_eV_Å": 0.05}, "structure": {"cell": {"a": 12.153, "b": 5.703, "c": 4.777, "beta": 109.08}, "sites": [["Fr", "2a", 0, 0, 0], ["Li", "2a", 0.3255, 0, 0.3859], ["H", "2a", 0.5433, 0, 0.4413], ["H", "2a", 0.5454, 0, 0.7757], ["H", "4b", 0.2442, 0.1338, 0.7965], ["S", "2a", 0.7409, 0, 0.2869], ["O", "2a", 0.2361, 0, 0.6623], ["O", "2a", 0.4939, 0, 0.5685], ["O", "2a", 0.6073, 0, 0.1631], ["O", "4b", 0.2785, 0.2856, 0.1468]], "relaxed_in": "r²SCAN", "starting_structure": "a guess, made by putting other elements into another crystal's structure, with its cell estimated from like compounds, by learned potentials and a fit to DFT's volumes"}, "ground_state": {"method": "r²SCAN", "program": "dft", "energy_above_hull_meV_per_atom": 47, "magnetic_order": "none"}, "notes_on_the_results": {"notes": ["Without the coupling, neither edge is a threefold level that lies clear of the other bands, so no split-off energy is given.", "Spins at the valence edge: the band's two branches lie 6.4 meV apart. The edge lies 0.081 Å⁻¹ from the zone-boundary point k = (1, 0, −0.5), where time reversal makes them meet, and 1.7 meV higher than the band there. Near that point they have no splitting that is linear in k, or one with a coefficient under 0.05 eV Å. The fit gives about 0.040, which is too small to be resolved here.", "Spins at the conduction edge: the band's two branches lie within 1 meV of each other. Near Γ they part by 2αk, with a linear coefficient α of 0.05 eV Å along [0 1 0], under 0.05 roughly along [0 0 1], and next to nothing at right angles to both. The spins circle round the point at right angles to k, in Rashba's pattern. Their component along any one axis makes up at most 65% of their squared length, with each direction of k weighted by its splitting squared. Rashba's pattern makes up 88% of the spins' squared length, with the same weights."]}, "run_times": {"this_property": ["r²SCAN+SOC single point with band energies (12 atoms, 60 k-points, with a search for the band edges over many further k-points): 1.9 min on 16 vCPUs (Intel Xeon)."]}}